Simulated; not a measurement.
{"formula": "Mg3IrAg2", "space_group": "Cmmm", "property": "plasma frequency and Fermi velocity", "method": {"name": "r²SCAN", "program": "The DFT code and BoltzTraP2 26.3.1", "known_error": "In our tests on 28 metals, its plasma frequencies missed the measured ones by 13% in the median and were mostly too high, most of all in the magnets Fe and FeSn, at 1.7 and 2.6 times the measured."}, "notes": ["BoltzTraP2 interpolated the bands from 1134 irreducible k-points. The sums over the Fermi surface are at 300 K, without spin–orbit coupling. The plasma frequency is Drude's, unscreened. All electrons are taken to have one mean free path λ, which isn't calculated. Correlations that make electrons heavier are left out."], "structure": {"cell": {"a": 4.469, "b": 13.427, "c": 6.713}, "sites": [["Mg", "4k", 0, 0, 0.2356], ["Mg", "8n", 0, 0.3276, 0.2292], ["Ir", "4i", 0, 0.1634, 0], ["Ag", "2b", 0.5, 0, 0], ["Ag", "2c", 0.5, 0, 0.5], ["Ag", "4j", 0, 0.1638, 0.5]], "relaxed_in": "r²SCAN", "starting_structure": "a calculated one from the Alexandria database"}, "values": {"plasma_frequency_eV": 5.47, "rms_fermi_velocity_1e5_m_per_s": 7.87, "resistivity_times_mean_free_path_1e-16_ohm_m2": 13.9, "lowest_plasma_frequency_eV": 5.35, "highest_plasma_frequency_eV": 5.59, "resistivity_times_mean_free_path_along_best_axis_1e-16_ohm_m2": 13.0, "resistivity_times_mean_free_path_along_worst_axis_1e-16_ohm_m2": 15.0}, "ground_state": {"method": "r²SCAN", "program": "dft", "energy_above_hull_meV_per_atom": 14, "magnetic_order": "none"}, "notes_on_the_results": {"notes": ["The plasma frequency is 5.59 eV along c, 5.46 along a and 5.35 along b, with a root mean square of 5.47. On their own k-mesh, these sums have 0.31 states per eV and atom at the Fermi level.", "The resistivity times λ is 13.0 × 10⁻¹⁶ Ω m² along c, 13.9 along a and 15.0 along b, with a harmonic mean of 13.9."]}, "run_times": {"this_property": ["r²SCAN single point with band energies, 7 runs (12 atoms, 216 k-points): from 8 s (bands at 83 k-points) to 27 s (bands at 1,134 k-points) on 16 vCPUs (AMD EPYC), summing to 2.0 min.", "BoltzTraP2, band interpolation and Boltzmann transport, 4 runs (12 atoms, 8 bands): from 7 s (83 irreducible k-points) to 14 s (1,134 irreducible k-points) on 4 vCPUs (AMD EPYC), summing to 39 s.", "Together these used 34 vCPU-minutes."]}}